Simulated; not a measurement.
{"formula": "MgZr(SO4)3", "space_group": "R3c", "property": "orbital make-up of the electronic states", "method": {"name": "r²SCAN, with Löwdin's projections of the states", "program": "our DFT code", "known_error": "In our tests on 61 crystals, our DFT code and VASP agreed within 0.05 eV on a centre and 1 point on a share nine times in ten, but another choice of orbitals often changes a share by 10 to 60% of itself, and typically moves a centre by 0.1 eV, or by 0.3 for an early metal's d and 0.7 for a metal's p."}, "notes": ["Our DFT code projects the states on free atoms' orbitals, made orthogonal by Löwdin's method, and our own script averages over energy, so counts and shares are approximate.", "A shell's centre is the mean energy of the middle 80% of its filled states, over all its element's atoms, and its marks are the means around their 10% and 90% points. Its count includes its share of the bonds, so a formally empty shell has one too.", "What a shell has below the lowest energy that is counted, as in the 2s bands of N, O and F, is left out, so its count can be short.", "Energies are from the valence-band top, and states are counted down to −12 eV. A shell may have gaps between its marks, so its centre is a mean and needn't be a level. Weight in a distant band can pull a mark far out, and the centre too.", "The shares of the highest filled and the lowest empty state are means over any states that are degenerate with them. Those within 0.3 eV can differ, since a flatter band nearby can outweigh that state.", "The rest of the states lies in shells that aren't named, such as most elements' outer s, or in no orbital, as between the atoms. Most metals' empty p shells aren't projected on, so their neighbours' counts and shares take in part of that weight.", "The remaining notes are on the crystal's structure and ground state.", "The gap in r²SCAN is typically 20 to 30% too narrow, by our tests."], "values": {"filled_shells": {"Zr 4d": {"electrons_per_atom": 1.8, "centre_eV": -4.56, "lower_mark_eV": -9.4, "upper_mark_eV": -1.1}, "S 3p": {"electrons_per_atom": 1.2, "centre_eV": -6.24, "lower_mark_eV": -7.3, "upper_mark_eV": -3.1}, "O 2p": {"electrons_per_atom": 4.9, "centre_eV": -2.95, "lower_mark_eV": -7.1, "upper_mark_eV": -0.4}}, "shares_within_0.3_eV_of_the_valence_band_top_percent": {"O 2p": 99, "the rest": 1}, "shares_within_0.3_eV_of_the_conduction_band_bottom_percent": {"Zr 4d": 78, "O 2p": 14, "S 3p": 4, "the rest": 5}, "shares_of_the_highest_filled_state_percent": {"O 2p": 99, "the rest": 1}, "shares_of_the_lowest_empty_state_percent": {"Zr 4d": 78, "O 2p": 12, "S 3p": 4, "the rest": 6}}, "structure": {"cell": {"a": 8.748, "c": 22.494}, "sites": [["Mg", "6a", 0, 0, -0.001], ["Zr", "6a", 0, 0, 0.2116], ["S", "18b", 0.0112, 0.2922, 0.1026], ["O", "18b", 0.0264, 0.2077, 0.7625], ["O", "18b", 0.0325, 0.2071, 0.0507], ["O", "18b", 0.1548, 0.4639, 0.8232], ["O", "18b", 0.1613, 0.4651, 0.1124]], "relaxed_in": "r²SCAN", "starting_structure": "a calculated one from the Materials Project"}, "ground_state": {"method": "r²SCAN", "program": "our DFT code", "energy_above_hull_meV_per_atom": 0, "magnetic_order": "none"}, "run_times": {"this_property": ["Our DFT code, r²SCAN single point with density of states (34 atoms, 4×4×4 k-mesh, 8×8×8 k-mesh for the density of states): 82 s on 16 vCPUs (AMD EPYC)."]}}